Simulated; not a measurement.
{"formula": "EuZn2P2", "space_group": "P-3m1", "property": "relaxed structure and ground state", "method": {"name": "r²SCANh", "program": "our DFT code", "in_general": "The crystal is relaxed with density functional theory in our DFT code, a plane-wave PAW code, using r²SCANh, a hybrid of r²SCAN with a tenth of exact exchange, with spin. DFT starts from a learned potential's guess (PET-MAD or PET-OMat) where that lies near the starting structure, and from the starting structure too where the guess goes far. A few collinear magnetic orders are tried wherever a moment survives, and the relaxation keeps the starting symmetry unless such an order lowers it. All this is at 0 K, for perfectly ordered crystals, without zero-point energy, spin–orbit coupling, a Hubbard U or long-range dispersion forces. Here r²SCAN relaxes each crystal first and searches its magnetic orders. r²SCANh then relaxes it again on a coarser k-mesh, and its energy is corrected to the usual mesh by the change that r²SCAN shows between the two. That leaves an error of about 2 meV per atom in an insulator, and up to 20 in a metal. Where both functionals give a crystal no moments and a gap of over 0.15 eV, and r²SCAN shows that the coarser mesh displaces its structure, that is corrected in the same way.", "caveats": ["With divalent europium a hybrid's gap can depend on the code. In HSE06, on the same structures of 18 such crystals, VASP's gap was 6 to about 75% narrower than that of our DFT code, with a median of 13%. The difference was mostly about 0.2 eV, so it matters most in narrow gaps. Our DFT code is probably nearer to HSE06's own result, since its all-electron and PAW gaps agreed within 3% in three such crystals, though no independent code has confirmed that."]}, "notes": ["Eu's 4f electrons are in the valence. Functionals often place such levels poorly, and we haven't tested r²SCANh on them."], "caution": "Some of these results are doubtful; see the notes after them.", "values": {"volume_Å3_per_atom": 19.94, "density_g_per_cm3": 5.74, "formation_energy_eV_per_atom": -0.877, "band_gap_eV": 0.38, "least_direct_gap_eV": 0.8, "magnetic_order": "ferromagnetic", "net_spin_moment_μB_per_formula_unit": 7.0, "largest_atomic_spin_moment_μB": 6.86}, "structure": {"cell": {"a": 4.067, "c": 6.96}, "sites": [["Eu", "1a", 0, 0, 0], ["Zn", "2d", "1/3", "2/3", 0.3684], ["P", "2d", "1/3", "2/3", 0.7292]], "relaxed_in": "r²SCANh", "starting_structure": "a calculated one from the Materials Project", "before_relaxation": {"space_group": "P-3m1", "cell": {"a": 4.064, "c": 6.911}, "sites": [["Eu", "1a", 0, 0, 0], ["Zn", "2d", "1/3", "2/3", 0.3659], ["P", "2d", "1/3", "2/3", 0.7298]]}}, "notes_on_the_results": {"notes": ["Relaxed EuZn₂P₂: space group P-3m1, 5 atoms in the primitive cell, 19.94 Å³ per atom, 5.74 g/cm³", "Neighbours: Eu has 6 P at 3.01 Å and 6 Zn at 3.48 Å [EuP₆ octahedron, angles 85 to 95°]. Zn has 4 P (3 at 2.44 and 1 at 2.51 Å), 3 Zn at 2.98 Å and 3 Eu at 3.48 Å [ZnP₄ tetrahedron, angles 106 to 113°]. P has 4 Zn (3 at 2.44 and 1 at 2.51 Å) and 3 Eu at 3.01 Å.", "Formation energy: −0.877 eV per atom, from distorted bcc Eu (space group Cmme, antiferromagnetic in the lowest state that our search found in r²SCANh), hcp Zn (space group P6_3/mmc) and black P (space group Cmce; measured enthalpies usually start from red P or else from white P, which lies higher).", "Magnetism: undecided, since r²SCANh can't rank its best parallel and opposed orders. The results here are for the one that is ferromagnetic, with a net moment of 7.00 μB per formula unit (μ₀M = 0.818 T). The moments within atomic spheres, whose radii are about 0.4 of each atom's shortest bond and so grow with it, are Eu 6.86 μB. r²SCAN searched the magnetic orders from seven collinear starts, and its best with opposed spins was then relaxed in r²SCANh too. In r²SCANh that lies 0.1 meV per Eu above parallel spins, which is too little to rank them. In r²SCAN itself, the best order with opposed spins lies 3.6 meV per Eu above parallel spins.", "r²SCANh began from r²SCAN's result, and ran on a coarser k-mesh. r²SCAN makes this crystal a metal, unlike r²SCANh, so it can't correct the energy for that mesh, which may leave it off by a few meV per atom.", "r²SCAN had relaxed the crystal to 19.67 Å³ per atom.", "Band gap (r²SCANh): 0.38 eV, indirect, from Γ to M. Both edges belong to the majority spin. The least direct gap within one spin is 0.80 eV, at L. On this structure r²SCAN has no gap."]}, "run_times": {"this_calculation": ["Our DFT code, r²SCAN single point, 11 runs (spin-polarised): from 6 s (5 atoms, 375 k-points, light settings) to 20 s (5 atoms, 1,176 k-points) on 4 vCPUs (AMD EPYC), summing to 2.1 min.", "Our DFT code, r²SCAN single point, 7 runs (spin-polarised): from 6 s (10 atoms, 250 k-points, light settings) to 17 s (20 atoms, 144 k-points, light settings) on 16 vCPUs, summing to 81 s.", "Our DFT code, r²SCAN relaxation (5 atoms, 450 k-points, spin-polarised, 5 steps): 9 s on 16 vCPUs (AMD EPYC).", "Our DFT code, r²SCANh single point, 3 runs (spin-polarised): from 15 s (5 atoms, 196 k-points) to 24 s (5 atoms, 144 k-points) on 16 vCPUs, summing to 61 s.", "Our DFT code, PBEsol+U single point, 6 runs (36 k-points, spin-polarised): from 5 s to 8 s (both of those: 5 atoms) on 4 vCPUs, summing to 36 s.", "Our DFT code, PBEsol+U search for the lowest filling of the orbitals, 3 runs (36 k-points, spin-polarised, light settings): from 4 s (5 atoms) to 11 s (10 atoms) on 4 vCPUs (AMD EPYC), summing to 20 s.", "Our DFT code, r²SCANh single point, 3 runs (spin-polarised): from 27 s (5 atoms, 196 k-points) to 55 s (10 atoms, 72 k-points) on 16 vCPUs (AMD EPYC), summing to 1.9 min.", "Our DFT code, r²SCANh relaxation, 2 runs (spin-polarised, 5 steps): 38 s (5 atoms, 144 k-points) and 81 s (10 atoms, 72 k-points) on 16 vCPUs.", "Our DFT code, r²SCAN single point with band energies, 2 runs (5 atoms, 1,029 k-points, spin-polarised): 12 s (bands at 274 k-points) and 16 s (bands at 915 k-points) on 16 vCPUs.", "Our DFT code, r²SCAN single point with band energies, 3 runs (5 atoms, 1,029 k-points, spin-polarised): from 13 s (bands at 26 k-points) to 27 s (bands at 1 k-point) on 4 vCPUs, summing to 53 s.", "Our DFT code, r²SCANh single point with band energies, 2 runs (5 atoms, 196 k-points, spin-polarised): 21 s (bands at 6 k-points) and 26 s (bands at 7 k-points) on 16 vCPUs (AMD EPYC).", "Our DFT code, r²SCANh single point with band energies (5 atoms, 196 k-points, bands at 6 k-points, spin-polarised): 65 s on 16 vCPUs (AMD EPYC).", "Together these used 2.6 vCPU-hours."]}}